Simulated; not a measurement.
{"formula": "Hg2(HF2)F3", "space_group": "Cmcm", "property": "relaxed structure and formation energy", "method": {"name": "r²SCAN", "program": "our DFT code", "known_error": "On oxides and halides in our tests, it missed measured formation enthalpies by 0.07 eV per atom and volumes by 1% on average. Its competing phases and elements may have used any of our builds. Put on one zero, their energies agreed within 0.13 meV per atom in nine of ten, but about one magnetic run in fifty ended in another state."}, "notes": ["A learned potential took the relaxation's first steps, and DFT finished it. No distortion of lower symmetry was looked for, except any that an order of spins or orbitals brings, so the crystal may be unstable against one.", "The values with spin–orbit coupling rest on a further run, with no atom moved. All the others leave it out. In our tests on six compounds, our DFT code and VASP differed by 0.01 eV per atom on average in the coupling's effect on the formation energy.", "The hull is built from a list of measured and predicted phases of these elements, in the same method. Most of those were relaxed by a learned potential and then loosely by DFT, which in a few left the potential's cell as it was.", "A label such as F1 counts that element's sites, in the structure's order.", "The formation energy is relative to solid Hg, H₂ molecules and F₂ molecules.", "Our list of phases has no other structure of this formula, so none was compared.", "The gap of a halide in r²SCAN is typically 25 to 35% too narrow, by our tests.", "With spin–orbit coupling a gap in r²SCAN is usually too narrow, so it needn't be nearer the real one than the gap without."], "structure": {"cell": {"a": 4.367, "b": 13.132, "c": 9.999}, "sites": [["Hg", "8f", 0, 0.1444, 0.0408], ["H", "4c", 0, 0.9668, 0.25], ["F", "4c", 0, 0.1909, 0.25], ["F", "8f", 0, 0.0293, 0.6363], ["F", "8f", 0, 0.3256, 0.5026]], "relaxed_in": "r²SCAN", "before_relaxation": {"source": "a calculated one from the Alexandria database", "space_group": "Cmcm", "cell": {"a": 4.439, "b": 13.251, "c": 10.18}, "sites": [["Hg", "8f", 0, 0.1443, 0.0438], ["H", "4c", 0, 0.9636, 0.25], ["F", "4c", 0, 0.197, 0.25], ["F", "8f", 0, 0.0314, 0.6371], ["F", "8f", 0, 0.3263, 0.5068]]}}, "values": {"formation_energy_eV_per_atom": -1.522, "energy_above_hull_meV_per_atom": 101, "cohesive_energy_eV_per_atom": 2.48, "band_gap_eV": 1.57, "gap_is_direct": false, "least_direct_gap_eV": 2.19, "density_g_per_cm3": 5.76, "volume_Å3_per_atom": 17.92, "magnetic_order": "none", "formation_energy_with_spin_orbit_eV_per_atom": -1.507, "band_gap_with_spin_orbit_eV": 1.46, "least_direct_gap_with_spin_orbit_eV": 2.07, "dimensions_of_bonding": 3, "is_polar": false, "nearest_neighbours_Å": {"H–F": 1.14, "Hg–F": 2.18}, "neighbours": {"Hg": "6 F at 2.18 to 2.47 Å", "H": "2 F at 1.14 Å (175° apart)", "F1": "2 Hg at 2.18 Å (147° apart)", "F2": "1 H at 1.14 Å and 2 Hg at 2.33 and 2.47 Å (Hg–F–Hg 108°)", "F3": "3 Hg (2 at 2.25 and 1 at 2.42 Å)"}, "shortest_distances_of_other_pairs_Å": {"Hg–Hg": 3.62}, "lowest_mixture_of_other_formulas": [{"formula": "HgF2", "space_group": "Fm-3m", "share_of_atoms": 0.562, "formation_energy_eV_per_atom": -1.614, "structure_is_from": "the Materials Project"}, {"formula": "Hg(HF2)2", "space_group": "Fddd", "share_of_atoms": 0.438, "formation_energy_eV_per_atom": -1.634, "structure_is_by_analogy": true}], "energy_above_that_mixture_meV_per_atom": 101}, "notes_on_the_results": {"notes": ["Through its 6 F, Hg shares edges with 3 Hg, and corners with 3 Hg (Hg–F–Hg 147 to 152°).", "No moments survive from a start with parallel spins.", "The band gap is indirect, from the zone-boundary point k = (0.5, 0.5, 0) to Γ. The least direct gap lies at Γ. Here k is in the reciprocal axes of the conventional cell."]}, "run_times": {"relaxation_and_ground_state": ["The learned potential PET-MAD, first guess at the structure, which DFT may not use (16 atoms): 14 s on 4 vCPUs (AMD EPYC).", "Our DFT code, r²SCAN single point, 2 runs (16 atoms): 6 s (24 k-points) and 25 s (48 k-points, spin-polarised) on 4 vCPUs (Intel Xeon).", "Our DFT code, r²SCAN relaxation, 2 runs (16 atoms): 8 s (144 k-points, 2 steps) and 14 s (48 k-points, 7 steps) on 16 vCPUs (Intel Xeon).", "Our DFT code, r²SCAN single point with band energies (16 atoms, 48 k-points, bands at 63 k-points): 8 s on 16 vCPUs (AMD EPYC).", "Our DFT code, r²SCAN single point with band energies, 2 runs (16 atoms, 48 k-points): 7 s (bands at 26 k-points) and 12 s (bands at 17 k-points) on 4 vCPUs.", "Our DFT code, r²SCAN+SOC single point with band energies, 2 runs (16 atoms, 24 k-points): 17 s (with a search for the band edges over many further k-points) and 18 s (bands at 12 k-points) on 16 vCPUs (Intel Xeon).", "Together these used 22 vCPU-minutes."]}}